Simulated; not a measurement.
{"series": "Core levels of the products of the adsorption of compounds of Hf on hydroxylated monoclinic HfO₂(-111), with 2.3 terminal OH and 2.3 bridging OH per nm²", "what_changes": "the ligands", "about": "These values are gathered from the members' own records, and the series may have further members that aren't given here. A pair of members is compared in the methods that have both. The methods disagree on it if two put it in opposite orders, each by more than any stated margin, and it's otherwise too close to tell if one is within that margin. Signs are counted likewise. A percentage is null where the mean size is within the margin. Agreement between methods doesn't show that they're right.", "quantities": [{"quantity": "Hf 4f7/2 binding energy from the clean face's vacuum level, in eV", "methods_and_checks": ["Plane-wave PAW DFT in VASP 6.6.1, as the difference of total energies with and without a core hole, corrected on a surface for the hole's periodic images. Each functional takes the same structure, which r²SCAN+rVV10 in our DFT code relaxed, mostly from a learned potential's proposal. Each element's binding energies are tied to one measured line, so the functionals' agreement on their size shows little, and it's their changes between members that test them. The runs have a frozen core, and on our test molecules r²SCAN's 2p shifts of Al, Si, P and S were on average 6 to 7% larger than all-electron PySCF's, by up to 0.6 eV, and some metals' were off by as large a share or more. A small shift whose initial- and final-state parts nearly cancel can be off by a larger one. A member with unlike atoms of an element gives the sort that its note names. Unless the quantity names an element, that atom can be of another element from one member to the next, as the one that binds comes first. Outside metals each face has its own zero, its vacuum level, so a change of binding energy between faces includes that of their potentials, and spectra wouldn't show it as it stands. Members can differ in their site and coverage, and their own records have the known errors."], "members": [{"member": "HfCl4", "note": "4f7/2 of Hf in Cl3Hf, bonded to 3 Cl, and to 3 O of the surface; its sort is unchecked against measurements", "r²SCAN": 21.92, "HSE06": 21.92, "PBEsol": 21.52}, {"member": "HfBr4", "note": "4f7/2 of Hf in Br3Hf, bonded to 3 Br, and to 3 O of the surface; its sort is unchecked against measurements", "r²SCAN": 22.18, "HSE06": 22.21, "PBEsol": 21.75}, {"member": "HfI4", "note": "4f7/2 of Hf in HfI3, bonded to 3 I, and to 3 O of the surface; its sort is unchecked against measurements", "r²SCAN": 21.87, "HSE06": 21.93, "PBEsol": 21.47}, {"member": "Hf(NMe2)4", "note": "4f7/2 of Hf in C6H18HfN3, bonded to 3 N, and to 2 O of the surface; its sort is unchecked against measurements", "r²SCAN": 20.59, "HSE06": 20.57, "PBEsol": 20.28}, {"member": "Hf(NEt2)4", "note": "4f7/2 of Hf in C16H41HfN4, bonded to 4 N, and to O of the surface; its sort is unchecked against measurements", "r²SCAN": 20.1, "HSE06": 20.07, "PBEsol": 19.77}], "agreement": {"margin": 0.1, "all methods": {"on_each_member's_sign": {"agree": 5, "disagree": 0}, "on_each_pair's_order": {"agree": 9, "disagree": 0, "too_close_to_tell": 1}}, "HSE06 against r²SCAN": {"on_each_member's_sign": {"agree": 5, "disagree": 0}, "on_each_pair's_order": {"agree": 9, "disagree": 0, "too_close_to_tell": 1}, "mean_difference": 0.008, "mean_absolute_difference_as_percent_of_the_mean_size": 0.1, "mean_absolute_difference_in_changes_between_members_as_percent_of_their_mean_size": 4.2}, "PBEsol against r²SCAN": {"on_each_member's_sign": {"agree": 5, "disagree": 0}, "on_each_pair's_order": {"agree": 9, "disagree": 0, "too_close_to_tell": 1}, "mean_difference": -0.374, "mean_absolute_difference_as_percent_of_the_mean_size": 1.8, "mean_absolute_difference_in_changes_between_members_as_percent_of_their_mean_size": 5.6}}}, {"quantity": "shift of the named atom's line from the free molecule's, in eV", "methods_and_checks": ["Plane-wave PAW DFT in VASP 6.6.1, as the difference of total energies with and without a core hole, corrected on a surface for the hole's periodic images. Each functional takes the same structure, which r²SCAN+rVV10 in our DFT code relaxed, mostly from a learned potential's proposal. Each element's binding energies are tied to one measured line, so the functionals' agreement on their size shows little, and it's their changes between members that test them. The runs have a frozen core, and on our test molecules r²SCAN's 2p shifts of Al, Si, P and S were on average 6 to 7% larger than all-electron PySCF's, by up to 0.6 eV, and some metals' were off by as large a share or more. A small shift whose initial- and final-state parts nearly cancel can be off by a larger one. A member with unlike atoms of an element gives the sort that its note names. Unless the quantity names an element, that atom can be of another element from one member to the next, as the one that binds comes first. Outside metals each face has its own zero, its vacuum level, so a change of binding energy between faces includes that of their potentials, and spectra wouldn't show it as it stands. Members can differ in their site and coverage, and their own records have the known errors."], "members": [{"member": "HfCl4", "note": "4f7/2 of Hf in Cl3Hf, bonded to 3 Cl, and to 3 O of the surface; counted from free HfCl4's Hf bonded to 4 Cl; its sort is unchecked against measurements", "r²SCAN": -2.35, "HSE06": -2.35, "PBEsol": -2.37}, {"member": "HfBr4", "note": "4f7/2 of Hf in Br3Hf, bonded to 3 Br, and to 3 O of the surface; counted from free HfBr4's Hf bonded to 4 Br; its sort is unchecked against measurements", "r²SCAN": -1.7, "HSE06": -1.66, "PBEsol": -1.75}, {"member": "HfI4", "note": "4f7/2 of Hf in HfI3, bonded to 3 I, and to 3 O of the surface; counted from free HfI4's Hf bonded to 4 I; its sort is unchecked against measurements", "r²SCAN": -1.42, "HSE06": -1.41, "PBEsol": -1.48}, {"member": "Hf(NMe2)4", "note": "4f7/2 of Hf in C6H18HfN3, bonded to 3 N, and to 2 O of the surface; counted from free Hf(NMe2)4's Hf bonded to 4 N; its sort is unchecked against measurements", "r²SCAN": 0.39, "HSE06": 0.38, "PBEsol": 0.36}, {"member": "Hf(NEt2)4", "note": "4f7/2 of Hf in C16H41HfN4, bonded to 4 N, and to O of the surface; counted from free Hf(NEt2)4's Hf bonded to 4 N; its sort is unchecked against measurements", "r²SCAN": 0.05, "HSE06": 0.03, "PBEsol": -0.01}], "agreement": {"margin": 0.1, "all methods": {"on_each_member's_sign": {"agree": 4, "disagree": 0, "too_close_to_tell": 1}, "on_each_pair's_order": {"agree": 10, "disagree": 0}}, "HSE06 against r²SCAN": {"on_each_member's_sign": {"agree": 4, "disagree": 0, "too_close_to_tell": 1}, "on_each_pair's_order": {"agree": 10, "disagree": 0}, "mean_difference": 0.004, "mean_absolute_difference_as_percent_of_the_mean_size": 1.4, "mean_absolute_difference_in_changes_between_members_as_percent_of_their_mean_size": 1.9}, "PBEsol against r²SCAN": {"on_each_member's_sign": {"agree": 4, "disagree": 0, "too_close_to_tell": 1}, "on_each_pair's_order": {"agree": 10, "disagree": 0}, "mean_difference": -0.044, "mean_absolute_difference_as_percent_of_the_mean_size": 3.7, "mean_absolute_difference_in_changes_between_members_as_percent_of_their_mean_size": 1.5}}}, {"quantity": "shift from the substrate's own line, of a surface atom that the species has changed, in eV", "methods_and_checks": ["Plane-wave PAW DFT in VASP 6.6.1, as the difference of total energies with and without a core hole, corrected on a surface for the hole's periodic images. Each functional takes the same structure, which r²SCAN+rVV10 in our DFT code relaxed, mostly from a learned potential's proposal. Each element's binding energies are tied to one measured line, so the functionals' agreement on their size shows little, and it's their changes between members that test them. The runs have a frozen core, and on our test molecules r²SCAN's 2p shifts of Al, Si, P and S were on average 6 to 7% larger than all-electron PySCF's, by up to 0.6 eV, and some metals' were off by as large a share or more. A small shift whose initial- and final-state parts nearly cancel can be off by a larger one. A member with unlike atoms of an element gives the sort that its note names. Unless the quantity names an element, that atom can be of another element from one member to the next, as the one that binds comes first. Outside metals each face has its own zero, its vacuum level, so a change of binding energy between faces includes that of their potentials, and spectra wouldn't show it as it stands. Members can differ in their site and coverage, and their own records have the known errors."], "members": [{"member": "HfCl4", "note": "4f7/2 of surface Hf bonded to 6 O, and to Cl of the species; its sort is unchecked against measurements", "r²SCAN": 0.1, "HSE06": 0.11, "PBEsol": 0.08}, {"member": "HfBr4", "note": "1s of surface O bonded to H and Hf, and to Hf of the species; its sort is unchecked against measurements", "r²SCAN": 1.46, "HSE06": 1.46, "PBEsol": 1.33}, {"member": "HfI4", "note": "1s of surface O bonded to H and Hf, and to Hf of the species; its sort is unchecked against measurements", "r²SCAN": 1.31, "HSE06": 1.32, "PBEsol": 1.19}, {"member": "Hf(NMe2)4", "note": "4f7/2 of surface Hf bonded to 6 O, and to N of the species; its sort is unchecked against measurements", "r²SCAN": -0.03, "HSE06": 0.0, "PBEsol": -0.06}, {"member": "Hf(NEt2)4", "note": "1s of surface O bonded to Hf, and to Hf of the species; its sort is unchecked against measurements", "r²SCAN": -1.24, "HSE06": -1.3, "PBEsol": -1.22}], "agreement": {"margin": 0.1, "all methods": {"on_each_member's_sign": {"agree": 3, "disagree": 0, "too_close_to_tell": 2}, "on_each_pair's_order": {"agree": 10, "disagree": 0}}, "HSE06 against r²SCAN": {"on_each_member's_sign": {"agree": 3, "disagree": 0, "too_close_to_tell": 2}, "on_each_pair's_order": {"agree": 10, "disagree": 0}, "mean_difference": -0.002, "mean_absolute_difference_as_percent_of_the_mean_size": 2.7, "mean_absolute_difference_in_changes_between_members_as_percent_of_their_mean_size": 2.8}, "PBEsol against r²SCAN": {"on_each_member's_sign": {"agree": 3, "disagree": 0, "too_close_to_tell": 2}, "on_each_pair's_order": {"agree": 10, "disagree": 0}, "mean_difference": -0.056, "mean_absolute_difference_as_percent_of_the_mean_size": 7.7, "mean_absolute_difference_in_changes_between_members_as_percent_of_their_mean_size": 5.9}}}, {"quantity": "N 1s binding energy from the clean face's vacuum level, in eV", "methods_and_checks": ["Plane-wave PAW DFT in VASP 6.6.1, as the difference of total energies with and without a core hole, corrected on a surface for the hole's periodic images. Each functional takes the same structure, which r²SCAN+rVV10 in our DFT code relaxed, mostly from a learned potential's proposal. Each element's binding energies are tied to one measured line, so the functionals' agreement on their size shows little, and it's their changes between members that test them. The runs have a frozen core, and on our test molecules r²SCAN's 2p shifts of Al, Si, P and S were on average 6 to 7% larger than all-electron PySCF's, by up to 0.6 eV, and some metals' were off by as large a share or more. A small shift whose initial- and final-state parts nearly cancel can be off by a larger one. A member with unlike atoms of an element gives the sort that its note names. Unless the quantity names an element, that atom can be of another element from one member to the next, as the one that binds comes first. Outside metals each face has its own zero, its vacuum level, so a change of binding energy between faces includes that of their potentials, and spectra wouldn't show it as it stands. Members can differ in their site and coverage, and their own records have the known errors."], "members": [{"member": "Hf(NMe2)4", "note": "1s of N in C6H18HfN3, bonded to 2 C and Hf, and to Hf of the surface; its sort is unchecked against measurements", "r²SCAN": 403.06, "HSE06": 403.16, "PBEsol": 403.2}, {"member": "Hf(NEt2)4", "note": "1s of N in C16H41HfN4, bonded to H, 2 C and Hf; its sort is unchecked against measurements", "r²SCAN": 404.34, "HSE06": 404.39, "PBEsol": 404.35}], "agreement": {"margin": 0.1, "all methods": {"on_each_member's_sign": {"agree": 2, "disagree": 0}, "on_each_pair's_order": {"agree": 1, "disagree": 0}}, "HSE06 against r²SCAN": {"on_each_member's_sign": {"agree": 2, "disagree": 0}, "on_each_pair's_order": {"agree": 1, "disagree": 0}, "mean_difference": 0.075, "mean_absolute_difference_as_percent_of_the_mean_size": 0.0, "mean_absolute_difference_in_changes_between_members_as_percent_of_their_mean_size": 3.9}, "PBEsol against r²SCAN": {"on_each_member's_sign": {"agree": 2, "disagree": 0}, "on_each_pair's_order": {"agree": 1, "disagree": 0}, "mean_difference": 0.075, "mean_absolute_difference_as_percent_of_the_mean_size": 0.0, "mean_absolute_difference_in_changes_between_members_as_percent_of_their_mean_size": 10.2}}}, {"quantity": "C 1s binding energy from the clean face's vacuum level, in eV", "methods_and_checks": ["Plane-wave PAW DFT in VASP 6.6.1, as the difference of total energies with and without a core hole, corrected on a surface for the hole's periodic images. Each functional takes the same structure, which r²SCAN+rVV10 in our DFT code relaxed, mostly from a learned potential's proposal. Each element's binding energies are tied to one measured line, so the functionals' agreement on their size shows little, and it's their changes between members that test them. The runs have a frozen core, and on our test molecules r²SCAN's 2p shifts of Al, Si, P and S were on average 6 to 7% larger than all-electron PySCF's, by up to 0.6 eV, and some metals' were off by as large a share or more. A small shift whose initial- and final-state parts nearly cancel can be off by a larger one. A member with unlike atoms of an element gives the sort that its note names. Unless the quantity names an element, that atom can be of another element from one member to the next, as the one that binds comes first. Outside metals each face has its own zero, its vacuum level, so a change of binding energy between faces includes that of their potentials, and spectra wouldn't show it as it stands. Members can differ in their site and coverage, and their own records have the known errors."], "members": [{"member": "Hf(NMe2)4", "note": "1s of C in C6H18HfN3, bonded to 3 H and N; its sort is unchecked against measurements", "r²SCAN": 290.63, "HSE06": 290.66, "PBEsol": 290.6}, {"member": "Hf(NEt2)4", "note": "1s of C in C16H41HfN4, bonded to 2 H, N and C; the mean of 5 at 290.24 and 3 at 290.60 in r²SCAN; its sort is unchecked against measurements", "r²SCAN": 290.37, "HSE06": 290.4, "PBEsol": 290.35}], "agreement": {"margin": 0.1, "all methods": {"on_each_member's_sign": {"agree": 2, "disagree": 0}, "on_each_pair's_order": {"agree": 1, "disagree": 0}}, "HSE06 against r²SCAN": {"on_each_member's_sign": {"agree": 2, "disagree": 0}, "on_each_pair's_order": {"agree": 1, "disagree": 0}, "mean_difference": 0.03, "mean_absolute_difference_as_percent_of_the_mean_size": 0.0, "mean_absolute_difference_in_changes_between_members_as_percent_of_their_mean_size": 0.0}, "PBEsol against r²SCAN": {"on_each_member's_sign": {"agree": 2, "disagree": 0}, "on_each_pair's_order": {"agree": 1, "disagree": 0}, "mean_difference": -0.025, "mean_absolute_difference_as_percent_of_the_mean_size": 0.0, "mean_absolute_difference_in_changes_between_members_as_percent_of_their_mean_size": 3.8}}}]}